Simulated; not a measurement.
{"formula": "Sr3CrTi2O9", "space_group": "C2/m", "property": "relaxed structure and formation energy", "method": {"name": "r²SCAN+U (U = 1 eV on Cr and 1.4 eV on Ti)", "program": "dft", "known_error": "On oxides and halides with a U in our tests, it missed measured formation enthalpies by 0.03 eV per atom and volumes by 1% on average. Its competing phases and elements may have used any of our builds. Put on one zero, their energies agreed within 0.13 meV per atom in nine of ten, but about one magnetic run in fifty ended in another state."}, "notes": ["The hull is built from a list of measured and predicted phases of these elements, in the same method. Most of those were relaxed by a learned potential and then loosely by DFT, which in a few left the potential's cell as it was.", "The energies of the metals with a U, and of O₂, F₂ and Cl₂, each have a shift that is fitted to measured formation enthalpies.", "A label such as Sr1 counts that element's sites, in the structure's order.", "The formation energy is relative to fcc Sr (ferromagnetic in r²SCAN, unlike the real metal; the moments lower that metal by about 8 meV per Sr atom), Cr's fitted energy, Ti's fitted energy and O₂'s fitted energy.", "Our list of phases has no other structure of this formula, so none was compared.", "Its gap is called direct or indirect in the zone of the magnetic cell, which is twice as large as the crystal's primitive cell and folds its bands.", "r²SCAN+U can choose the wrong magnetic order, or give one to a crystal that really has none.", "With a U, an order of the d orbitals can distort a crystal far more than it really does."], "caution": "Some of these results are doubtful; see the notes after them.", "values": {"formation_energy_eV_per_atom": -3.184, "energy_above_hull_meV_per_atom": 10, "band_gap_eV": 0.46, "gap_is_direct": true, "least_direct_gap_eV": 0.46, "density_g_per_cm3": 5.25, "volume_Å3_per_atom": 11.69, "magnetic_order": "antiferromagnetic", "kind_of_order_is_decided_in_this_method": true, "net_moment_μB_per_formula_unit": 0.0, "dimensions_of_bonding": 3, "is_polar": false, "nearest_neighbours_Å": {"Cr–O": 1.89, "Ti–O": 1.92, "Sr–O": 2.7}, "neighbours": {"Sr1 and Sr2": "12 O at 2.70 to 2.77 Å [SrO₁₂ cuboctahedron]", "Cr": "6 O (4 at 1.89 and 2 at 1.97 Å) [CrO₆ octahedron]", "Ti": "6 O (1 at 1.92, 2 at 1.94 and 3 at 1.97 Å) [TiO₆ octahedron]", "O1 and O2": "2 Ti at 1.94 to 1.97 Å (180° apart) and 4 Sr at 2.73 to 2.76 Å", "O3 and O4": "1 Ti at 1.92 to 1.97 Å, 1 Cr at 1.89 to 1.97 Å (Ti–O–Cr 178 to 179°) and 4 Sr at 2.70 to 2.77 Å"}, "shortest_distances_of_other_pairs_Å": {"Sr–Ti": 3.33, "Sr–Cr": 3.36, "Sr–Sr": 3.85, "Cr–Ti": 3.86, "Ti–Ti": 3.88}, "lowest_mixture_of_other_formulas": [{"formula": "SrTiO3", "space_group": "I4/mcm", "share_of_atoms": 0.667, "formation_energy_eV_per_atom": -3.459, "structure_is_from": "the Materials Project"}, {"formula": "Sr3Cr2O8", "space_group": "C2", "share_of_atoms": 0.217, "formation_energy_eV_per_atom": -2.668, "structure_is_from": "the Materials Project"}, {"formula": "SrCr2O4", "space_group": "Pmmn", "share_of_atoms": 0.117, "formation_energy_eV_per_atom": -2.66, "structure_is_from": "the Materials Project"}], "energy_above_that_mixture_meV_per_atom": 10}, "structure": {"cell": {"a": 9.539, "b": 5.468, "c": 6.722, "beta": 90.55}, "sites": [["Sr", "2a", 0, 0, 0], ["Sr", "4i", 0.3333, 0, 0.665], ["Cr", "2c", 0, 0, 0.5], ["Ti", "4i", 0.3323, 0, 0.1692], ["O", "2b", 0, 0.5, 0], ["O", "4e", 0.25, 0.25, 0], ["O", "4i", 0.1693, 0, 0.3355], ["O", "8j", 0.0796, 0.2449, 0.6638]], "relaxed_in": "r²SCAN+U (U = 1 eV on Cr and 1.4 eV on Ti)", "before_relaxation": {"source": "a calculated one from the Alexandria database", "space_group": "P-3m1", "cell": {"a": 5.541, "c": 6.801}, "sites": [["Sr", "1a", 0, 0, 0], ["Sr", "2d", "1/3", "2/3", 0.3336], ["Cr", "1b", 0, 0, 0.5], ["Ti", "2d", "1/3", "2/3", 0.8311], ["O", "3e", 0.5, 0, 0], ["O", "6i", 0.165, 0.835, 0.6656]]}}, "notes_on_the_results": {"notes": ["A learned potential took the relaxation's first steps, and DFT finished it. Its relaxation looked for no distortion of lower symmetry, except any that an order of spins or orbitals brings. A separate calculation of its harmonic phonons, in the same method, gave an imaginary mode. That may mean that the crystal would distort at 0 K, but in a metal or a magnet it can also be only an error of that calculation. These values are for the structure as given.", "The crystal's relaxation began in space group P-3m1 with 15 atoms in the primitive cell, and didn't keep that symmetry.", "Through its 12 O, Sr1 shares faces with 6 Sr, 2 Cr and 6 Ti, and corners with 12 Sr. Through its 12 O, Sr2 shares faces with 6 Sr, 3 Cr and 5 Ti, and corners with 12 Sr. Through its 6 O, Cr shares faces with 8 Sr, and corners with 6 Ti. Through its 6 O, Ti shares faces with 8 Sr, and corners with 3 Cr and 3 Ti (Ti–O–Ti 180°).", "Occupations of the d shells' natural orbitals, out of 1 for each spin, with U = 1 eV on Cr and 1.4 eV on Ti: Cr, majority 0.97 × 2, 0.42, 0.35, 0.34 and minority 0.34, 0.31, 0.22, 0.17, 0.16; Ti, 0.29, 0.28, 0.19 × 2, 0.18 in both spins.", "The electrons with a U may settle in several states, and this is the lowest that a search found in this cell. The orbitals with a U have less symmetry than the starting structure, and the atoms were free to follow.", "In our tests on oxides of tetravalent or pentavalent Cr, so narrow a gap in r²SCAN with a U was typically a quarter of HSE06's. So it may be several times too narrow, though the only one that we could set against measurement was too wide."]}, "run_times": {"relaxation_and_ground_state": ["The learned potential PET-OMat, first guess at the structure, which DFT may not use (15 atoms): 12 s on 4 vCPUs (Intel Xeon).", "r²SCAN+U single point (15 atoms, 72 k-points, spin-polarised): 22 s on 4 vCPUs (AMD EPYC).", "r²SCAN+U search for the lowest filling of the orbitals, 4 runs (spin-polarised, light settings): from 61 s (30 atoms, 8 k-points) to 2.2 min (15 atoms, 18 k-points) on 4 vCPUs (AMD EPYC), summing to 6.4 min.", "r²SCAN+U single point, 11 runs (15 atoms): from 13 s (72 k-points, spin-polarised) to 42 s (60 k-points, spin-polarised) on 4 vCPUs (AMD EPYC), summing to 4.5 min.", "r²SCAN+U single point, 24 runs (spin-polarised): from 11 s (15 atoms, 120 k-points, light settings) to 41 s (60 atoms, 32 k-points, light settings) on 16 vCPUs (AMD EPYC), summing to 8.0 min.", "r²SCAN+U relaxation, 9 runs (spin-polarised): from 17 s (15 atoms, 135 k-points, 5 steps) to 2.9 min (30 atoms, 64 k-points, 12 steps) on 16 vCPUs (AMD EPYC), summing to 9.9 min.", "r²SCAN+U single point with band energies, 3 runs (30 atoms, 128 k-points, spin-polarised): from 47 s (bands at 15 k-points) to 1.8 min (bands at 218 k-points) on 16 vCPUs (AMD EPYC), summing to 3.6 min.", "Together these used 6.5 vCPU-hours."]}}